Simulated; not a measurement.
{"formula": "BaPd2In9", "space_group": "P6/mmm", "property": "plasma frequency and Fermi velocity", "method": {"name": "r²SCAN", "program": "The DFT code and BoltzTraP2 26.3.1", "known_error": "In our tests on 28 metals, its plasma frequencies missed the measured ones by 13% in the median and were mostly too high, most of all in the magnets Fe and FeSn, at 1.7 and 2.6 times the measured."}, "notes": ["BoltzTraP2 interpolated the bands from 154 irreducible k-points. The sums over the Fermi surface are at 300 K, without spin–orbit coupling. The plasma frequency is Drude's, unscreened. All electrons are taken to have one mean free path λ, which isn't calculated. Correlations that make electrons heavier are left out."], "values": {"plasma_frequency_eV": 4.0, "rms_fermi_velocity_1e5_m_per_s": 6.47, "resistivity_times_mean_free_path_1e-16_ohm_m2": 21.3, "lowest_plasma_frequency_eV": 3.93, "highest_plasma_frequency_eV": 4.12, "resistivity_times_mean_free_path_along_best_axis_1e-16_ohm_m2": 18.9, "resistivity_times_mean_free_path_along_worst_axis_1e-16_ohm_m2": 22.7}, "structure": {"cell": {"a": 9.007, "c": 4.378}, "sites": [["Ba", "1a", 0, 0, 0], ["Pd", "2c", "1/3", "2/3", 0], ["In", "3f", 0.5, 0, 0], ["In", "6m", 0.206, 0.412, 0.5]], "relaxed_in": "r²SCAN", "starting_structure": "a calculated one from the Alexandria database"}, "ground_state": {"method": "r²SCAN", "program": "dft", "energy_above_hull_meV_per_atom": 77, "magnetic_order": "none"}, "notes_on_the_results": {"notes": ["The plasma frequency is 3.93 eV in the ab plane and 4.12 along c, with a root mean square of 4.00. On their own k-mesh, these sums have 0.37 states per eV and atom at the Fermi level.", "The resistivity times λ is 22.7 × 10⁻¹⁶ Ω m² in the ab plane and 18.9 along c, with a harmonic mean of 21.3."]}, "run_times": {"this_property": ["r²SCAN single point with band energies (12 atoms, 225 k-points, bands at 30 k-points): 46 s on 4 vCPUs (Intel Xeon).", "r²SCAN single point with band energies, 4 runs (12 atoms, 225 k-points): from 10 s (bands at 80 k-points) to 35 s (bands at 320 k-points) on 16 vCPUs, summing to 84 s.", "BoltzTraP2, band interpolation and Boltzmann transport, 3 runs (12 atoms, 8 bands): from 6 s (154 irreducible k-points) to 7 s (80 irreducible k-points) on 4 vCPUs (AMD EPYC), summing to 20 s.", "Together these used 27 vCPU-minutes."]}}